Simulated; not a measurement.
{"title": "CH₃* + H* → CH₄(g), at the two atoms of the upper terrace's last dimer (Ge–CH₃ and Ge–H) on Si(001)-2×1 with rebonded SB steps", "sort": "recombinative desorption", "process": "epitaxy on Si from the vapour, or its doping, pretreatment or contamination", "equation": "CH₃* + H* → CH₄(g)", "surface": "Si(001)-2×1 with rebonded SB steps: a strip of the top layer, three dimers long, that repeats every eight surface spacings. The steps cross its dimer rows, and the lower terrace's first atoms are bonded to their edges. It is clean but for the reacting site. The site is the two atoms of the upper terrace's last dimer (Ge and Ge), of which the first bears CH₃ and the second H. In the equation, * marks a group on the surface.", "series": [{"series": "recombinative desorption, as the reaction changes (crystal: Si; face: (001)-2×1 with rebonded SB steps; cover of the other sites: none; site: the two atoms of the upper terrace's last dimer; site's atoms: Ge and Ge)", "what_changes": "the reaction", "here": "CH₃* + H* → CH₄(g), at the two atoms of the upper terrace's last dimer (Ge–CH₃ and Ge–H)"}, {"series": "recombinative desorption, as the site changes (reaction: CH₃* + H* → CH₄(g); crystal: Si; face: (001)-2×1 with rebonded SB steps; cover of the other sites: none; site's atoms: Ge and Ge)", "what_changes": "the site", "here": "at the two atoms of the upper terrace's last dimer (Ge–CH₃ and Ge–H)"}, {"series": "recombinative desorption, as the site's atoms change (reaction: CH₃* + H* → CH₄(g); crystal: Si; face: (001)-2×1 with rebonded SB steps; cover of the other sites: none; site: the two atoms of the upper terrace's last dimer)", "what_changes": "the site's atoms", "here": "at the two atoms of the upper terrace's last dimer (Ge–CH₃ and Ge–H)"}, {"series": "recombinative desorption, as the cover of the other sites changes (reaction: CH₃* + H* → CH₄(g); crystal: Si; face: (001)-2×1 with rebonded SB steps; at the two atoms of the upper terrace's last dimer (Ge–CH₃ and Ge–H))", "what_changes": "the cover of the other sites", "here": "none"}], "method": {"slab": "The slab has 7 atomic layers, and was built at the bulk's r²SCAN+rVV10 lattice constants. Its lowest two layers are held, as is the underside's ending of H. The top's reconstruction and cover were chosen, and weren't tested against others. For this record DFT relaxed all but the 128 held atoms of the slab's 273 (Ge₂Si₂₀₂CH₆₈), in a periodic cell of 15.37 by 30.75 Å at 90° (4.73 nm²) that is 25 Å high.", "dft": "Plane-wave PAW DFT in our DFT code, with a cutoff of 510 eV (around which the plane waves fade out), the single k-point (0.25, 0.25), Gaussian smearing of 0.02 eV and a dipole correction. Each gas is one molecule in a box, at the same cutoff. Structures were converged on r²SCAN+rVV10's own forces, to 0.03 eV/Å unless a doubt says otherwise, by our optimiser, in which a learned potential only chooses the next point. Each energy is then a single point with a search for lower electronic states, magnetic ones included. The values in HSE06-D3(BJ), rev-vdW-DF2 and RPBE are such single points on r²SCAN+rVV10's structures, and not those methods' own minima or saddles. RPBE has no dispersion term, so can put a state that dispersion binds, as it does a large adsorbed molecule, far too high.", "search": "Paths were searched with the potential PET-MAD (PET-MAD-S 1.6, learned from r²SCAN without spin), with D3(BJ) added. From 2 choices of reacting atoms it relaxed 190 poses with the bonds half made, tried to climb from 3 of them to saddles, and drove the bonds from 20 other starts, and found 22 paths, repeats included. One of the lowest paths was then tried in DFT. Each saddle has a negative curvature in DFT, and was followed down on both sides. A lower path, or another reaction altogether, may exist.", "zero_point_terms": "They are harmonic, from the vibrations of 11 atoms at and around the reacting bonds, with all the others held. Each is for r²SCAN+rVV10's own states, and needn't suit a method whose value is between others.", "warnings": "The optimiser's points go through the program's interface for dynamics, which can warn of a trajectory's energy whenever the search jumps to an unrelated structure. A real change of electronic state at a given structure shows against its single point, and is then listed as a doubt."}, "known_errors": ["This sort of step missed our check against measurements. Against 6 measured barriers to the desorption of H₂ from Si, Ge and diamond, and of HCl and HBr from Ge, with zero-point terms added and the lowest of our mechanisms for each, r²SCAN+rVV10 was off by 0.33 eV on average (15% of their mean size), and too high in 4. On the same structures the error was 0.34 eV (15%) in HSE06-D3(BJ), 0.43 eV (19%) in rev-vdW-DF2, 0.49 eV (21%) in RPBE. Of 8 differences over 0.3 eV between those cases, r²SCAN+rVV10 had the right sign in 8, and was off by 0.63 eV (39%) on average. Most of the references rest on desorption peaks with an assumed prefactor, and are uncertain by about 15%. The largest misses, on diamond, are each for one mechanism. ", "In 94 random steps of this kind, a second search with two to four times the tries found a path more than 0.1 eV lower, or one with no barrier, in 6, where barriers averaged 1.0 eV. Six slower ones hadn't ended, and neither search can find a mechanism that wasn't among its routes.", "On our structures, mostly of non-metals, VASP's single points repeated 133 of r²SCAN+rVV10's barriers to 0.008 eV on average (1% of their mean size), and 159 reaction energies to 0.012 eV (1%). A finer k-mesh moved such values by under 0.01 eV on average (under 1%), and by 0.17 eV at most.", "Energies are electronic ones, extrapolated to no smearing, with no zero-point, thermal or entropy terms and no spin–orbit coupling. They hold for this slab and coverage, and the slab's size wasn't varied for this case."], "doubts": ["Some of these results are doubtful; see the notes after them."], "reacting_bonds": {"site_and_mechanism": "the two groups join and leave", "bonds_to_form": ["C270–H269"], "bonds_to_break": ["Ge3–C270", "Ge4–H269"], "pairs_that_the_search_drew_together": ["Ge3–H269"]}, "outcome": "One saddle was found on the path.", "values": [{"quantity": "barrier", "definition": "The energy of the saddle less that of the surface before the step. The path itself starts 0.78 eV above the latter, and no barrier between those two was calculated.", "eV": {"r²SCAN+rVV10": 2.22, "HSE06-D3(BJ)": 2.24, "rev-vdW-DF2": 1.98, "RPBE": 2.01}, "agreement": "The slab's 3 methods with dispersion span 0.26 eV, or 12% of r²SCAN+rVV10's value.", "zero_point_term_to_add_eV": {"r²SCAN+rVV10": -0.1}}, {"quantity": "reverse barrier", "definition": "The energy of the saddle less that of the path's end.", "eV": {"r²SCAN+rVV10": 1.45, "HSE06-D3(BJ)": 1.54, "rev-vdW-DF2": 1.53, "RPBE": 1.63}, "agreement": "The slab's 3 methods with dispersion span 0.09 eV, or 6% of r²SCAN+rVV10's value.", "zero_point_term_to_add_eV": {"r²SCAN+rVV10": -0.13}}, {"quantity": "reaction energy", "definition": "The energy of the products apart less that of the surface before the step. It's negative where the step releases energy. The surface after is the lowest of 3 relaxed forms.", "eV": {"r²SCAN+rVV10": 0.92, "HSE06-D3(BJ)": 0.9, "rev-vdW-DF2": 0.6, "RPBE": 0.31}, "agreement": "The slab's 3 methods with dispersion agree on the sign, and span 0.32 eV, or 35% of r²SCAN+rVV10's value. RPBE, without dispersion, has the same sign as r²SCAN+rVV10.", "zero_point_term_to_add_eV": {"r²SCAN+rVV10": 0.01}}, {"quantity": "reaction energy before anything leaves", "definition": "The energy of the path's end less that of the surface before the step.", "eV": {"r²SCAN+rVV10": 0.77, "HSE06-D3(BJ)": 0.7, "rev-vdW-DF2": 0.45, "RPBE": 0.38}, "agreement": "The slab's 3 methods with dispersion agree on the sign, and span 0.32 eV, or 42% of r²SCAN+rVV10's value. RPBE, without dispersion, has the same sign as r²SCAN+rVV10.", "zero_point_term_to_add_eV": {"r²SCAN+rVV10": 0.03}}, {"quantity": "desorption energy of what leaves", "definition": "The energy of the products apart less that of the path's end. It includes the surface's relaxation afterwards, and no barrier to it was searched for.", "eV": {"r²SCAN+rVV10": 0.15, "HSE06-D3(BJ)": 0.2, "rev-vdW-DF2": 0.15, "RPBE": -0.07}, "agreement": "The slab's 3 methods with dispersion agree on the sign, and span 0.05 eV, or 33% of r²SCAN+rVV10's value. RPBE, without dispersion, has the opposite sign to r²SCAN+rVV10.", "zero_point_term_to_add_eV": {"r²SCAN+rVV10": -0.02}}], "rate_constants": {"about": "log₁₀ of rates in s⁻¹ over one saddle at one site, by harmonic transition-state theory. Each takes its method's energies, and r²SCAN+rVV10's quantum vibrations of the atoms that the zero-point terms cover, with those under 50 cm⁻¹ raised to that. The spread is that of the methods with dispersion. It isn't the whole error, since tunnelling, other paths, anharmonic motion and the other atoms' entropy are left out. None is given where a barrier is too low for the theory, or from a molecule that the method binds by under 3kT. They haven't been checked against measurements, and aren't rates of growth or etching.", "tables": [{"of": "From the surface before the step over the saddle.", "rates": [{"celsius": 400, "log10_per_second": {"r²SCAN+rVV10": -2.5, "HSE06-D3(BJ)": -2.7, "rev-vdW-DF2": -0.8, "RPBE": -1.0}, "spread_in_decades": 1.9}, {"celsius": 600, "log10_per_second": {"r²SCAN+rVV10": 1.2, "HSE06-D3(BJ)": 1.0, "rev-vdW-DF2": 2.6, "RPBE": 2.4}, "spread_in_decades": 1.6}, {"celsius": 800, "log10_per_second": {"r²SCAN+rVV10": 3.5, "HSE06-D3(BJ)": 3.4, "rev-vdW-DF2": 4.6, "RPBE": 4.5}, "spread_in_decades": 1.2}, {"celsius": 1000, "log10_per_second": {"r²SCAN+rVV10": 5.1, "HSE06-D3(BJ)": 5.0, "rev-vdW-DF2": 6.1, "RPBE": 5.9}, "spread_in_decades": 1.1}]}, {"of": "Backwards from the path's end over the saddle. The molecule can desorb instead, so this doesn't rank gases by how readily they react.", "rates": [{"celsius": 400, "log10_per_second": {"r²SCAN+rVV10": null, "HSE06-D3(BJ)": -0.2, "rev-vdW-DF2": null, "RPBE": null}}]}]}, "notes": ["HSE06-D3(BJ)'s values are less sure, since the program warned of the surface before the step, the saddle, the path's end and the surface after the step (dispersion reference change)."], "states": {"about": "All of these are r²SCAN+rVV10's, unless a key names another method. An atom's number is its place in the cell, and a bonded neighbour is any atom within about 1.3 times the sum of the covalent radii, which at a saddle can be a mere contact. Energies count from the surface before the step, with any arriving gas far away. An imaginary wavenumber is from DFT's curvature along a direction that the optimiser's model gave, so its size is a lower limit. Stiff vibrations are the harmonic ones above 1300 cm⁻¹, of the atoms around the reacting bonds alone. Bader's charges are left out where their basins were doubtful, and on a slab with covalent bonds between like atoms, where their signs can mislead. Löwdin's are on another scale, and are too positive by the electrons that their orbitals miss, as their mean shows. Atoms' moments are Hirshfeld's. A slab's gap and edges are those of the whole thin slab at its k-points, surface states and underside included, so they aren't the material's own. Those points omit Γ, so they can overstate even the slab's gap, and serve only to compare states. Where a molecule has no bound empty level, its LUMO is a state of its box. The dipole is the whole cell's, and is positive where its positive end is on top.", "in_order": [{"state": "the surface before the step", "is": "a minimum", "energy_eV": 0.0, "lengths_Å": {"C270–H269": 3.76, "Ge3–C270": 1.97, "Ge4–H269": 1.54, "Ge3–H269": 3.37}, "stiff_vibrations_per_cm": [1450, 1451, 2044, 3035, 3129, 3136], "bonded_neighbours_Å": {"Ge3": "C270 1.97, Si27 2.47, Si31 2.49, Ge4 2.51", "Ge4": "H269 1.54, Si28 2.47, Si32 2.50, Ge3 2.51", "H269": "Ge4 1.54", "C270": "H272 1.09, H273 1.09, H271 1.09, Ge3 1.97"}, "loewdin_charges_e": {"Ge3": 0.27, "Ge4": 0.05, "H269": -0.01, "C270": -0.67, "mean of all atoms": 0.04}, "gap_eV": {"r²SCAN+rVV10": 0.4, "HSE06-D3(BJ)": 0.67}, "band_edges_from_the_vacuum_eV": {"r²SCAN+rVV10": {"highest_filled": -4.97, "lowest_empty": -4.58}, "HSE06-D3(BJ)": {"highest_filled": -5.08, "lowest_empty": -4.4}}, "dipole_e_Å": -0.16}, {"state": "the path's start", "is": "a minimum", "energy_eV": 0.78, "lengths_Å": {"C270–H269": 2.79, "Ge3–C270": 1.96, "Ge4–H269": 1.77, "Ge3–H269": 1.69}, "other_bonds_since_the_reactants": "Ge3–Ge4 parted"}, {"state": "the saddle", "is": "a saddle", "energy_eV": 2.22, "lengths_Å": {"C270–H269": 1.51, "Ge3–C270": 2.2, "Ge4–H269": 1.92, "Ge3–H269": 1.78}, "angles_deg": {"Ge3–C270–H269": 53, "Ge4–H269–C270": 173}, "imaginary_wavenumber_per_cm": 1267, "stiff_vibrations_per_cm": [1346, 1434, 1461, 3014, 3101, 3153], "bonded_neighbours_Å": {"Ge3": "H269 1.78, C270 2.20, Si27 2.49, Si31 2.51, Ge4 2.62", "Ge4": "H269 1.92, Si28 2.54, Si32 2.54, Ge3 2.62", "H269": "Ge3 1.78, Ge4 1.92", "C270": "H273 1.09, H272 1.09, H271 1.09, Ge3 2.20"}, "loewdin_charges_e": {"Ge3": 0.22, "Ge4": -0.16, "H269": 0.18, "C270": -0.64, "mean of all atoms": 0.04}, "gap_eV": {"r²SCAN+rVV10": 0.4, "HSE06-D3(BJ)": 0.68}, "dipole_e_Å": -0.09}, {"state": "the path's end", "is": "a minimum", "energy_eV": 0.77, "lengths_Å": {"C270–H269": 1.09, "Ge3–C270": 3.43, "Ge4–H269": 3.82, "Ge3–H269": 2.92}, "stiff_vibrations_per_cm": [1319, 1330, 1547, 1550, 3011, 3110, 3128, 3148], "bonded_neighbours_Å": {"Ge3": "Si27 2.42, Si31 2.51, Si59 2.97, Ge4 2.54", "Ge4": "Ge3 2.54, Si28 2.57, Si32 2.58", "H269": "C270 1.09", "C270": "H272 1.09, H273 1.09, H271 1.09, H269 1.09"}, "loewdin_charges_e": {"Ge3": 0.16, "Ge4": -0.11, "H269": 0.19, "C270": -0.63, "mean of all atoms": 0.04}, "moments_muB": {"cell": 0.0, "Si7": -0.17, "Si8": 0.14}, "gap_eV": {"r²SCAN+rVV10": 0.38, "HSE06-D3(BJ)": 0.65}, "dipole_e_Å": -0.29}, {"state": "the surface after the step", "is": "a minimum", "bonded_neighbours_Å": {"Ge3": "Ge4 2.53, Si27 2.56, Si31 2.57", "Ge4": "Si28 2.42, Si32 2.52, Si59 2.96, Ge3 2.53"}, "loewdin_charges_e": {"Ge3": -0.1, "Ge4": 0.15, "mean of all atoms": 0.04}, "moments_muB": {"cell": 0.0, "Si8": -0.2, "Si7": 0.16}, "gap_eV": {"r²SCAN+rVV10": 0.37, "HSE06-D3(BJ)": 0.64}, "band_edges_from_the_vacuum_eV": {"r²SCAN+rVV10": {"highest_filled": -5.04, "lowest_empty": -4.67}, "HSE06-D3(BJ)": {"highest_filled": -5.14, "lowest_empty": -4.5}}, "dipole_e_Å": -0.35, "other_bonds_since_the_reactants": "Si2–Si57 and Si10–Si69 formed, and Si1–Si57, Si9–Si69 and Si11–Si71 parted"}, {"state": "the leaving gas", "is": "a molecule of CH₄", "lengths_Å": {"C270–H269": 1.09}, "bonded_neighbours_Å": {"H269": "C270 1.09", "C270": "H269 1.09, H272 1.09, H273 1.09, H271 1.09"}, "loewdin_charges_e": {"H269": 0.21, "C270": -0.65, "mean of all atoms": 0.04}, "homo_lumo_gap_eV": {"r²SCAN+rVV10": 9.73, "HSE06-D3(BJ)": 10.18}}]}, "structures": {"about": "Positions in Å of the reacting groups and the atoms that hold them, with the vacuum along +z. The slab is periodic in its plane, so two bonded atoms may be printed a cell apart. The minima and saddles are r²SCAN+rVV10's.", "the path's start": "Ge3 7.94 15.02 14.95; Ge4 11.35 14.98 15.36; Si27 7.73 13.00 13.57; Si28 11.49 13.15 13.58; Si31 7.78 17.22 13.80; Si32 11.46 17.07 13.84; Si59 9.60 13.40 12.22; H269 9.58 15.01 15.37; C270 7.15 15.04 16.75; H271 6.07 15.04 16.63; H272 7.46 14.15 17.30; H273 7.46 15.93 17.28", "the saddle": "Ge3 8.45 15.03 14.72; Ge4 11.01 15.01 15.21; Si27 7.76 12.94 13.57; Si28 11.47 13.13 13.57; Si31 7.80 17.28 13.79; Si32 11.44 17.10 13.84; Si59 9.60 13.37 12.18; H269 9.39 15.03 16.23; C270 8.03 15.11 16.88; H271 6.95 15.01 16.72; H272 8.34 14.28 17.52; H273 8.23 16.07 17.34", "the path's end": "Ge3 8.59 14.97 14.55; Ge4 11.01 14.98 15.33; Si27 7.71 12.93 13.59; Si28 11.51 13.14 13.61; Si31 7.80 17.22 13.77; Si32 11.45 17.05 13.85; Si59 9.63 13.42 12.24; H269 7.79 15.60 17.28; C270 6.71 15.75 17.31; H271 6.24 15.34 16.41; H272 6.30 15.24 18.18; H273 6.49 16.81 17.37"}, "notes_on_the_results": {"doubts": ["As relaxed, the path's start differs from the surface as it was built and described: it has lost 1 Ge–Ge bond.", "Each slab's structure was made without spin, and wasn't made again where a single point found a lower state, to keep the steps buckled. ", "The path's start lies 0.78 eV above the surface before the step. No path up to it was converged, so a higher saddle may lie there.", "By the path's start, Ge3–Ge4 parted too. The equation doesn't show that, and the energies include it.", "By the surface after the step, Si2–Si57 and Si10–Si69 formed, and Si1–Si57, Si9–Si69 and Si11–Si71 parted too. The equation doesn't show that, and the energies include it.", "The single point of the path's end has a force of 0.10 eV/Å, where the run that made its structure had 0.02. That run had no spin, and the single point has moments.", "The single point of the surface after the step has a force of 0.13 eV/Å, where the run that made its structure had 0.02. That run had no spin, and the single point has moments."]}, "run_times": ["relaxations with the learned potential PET-MAD and D3(BJ) (273 atoms): 106 s on 8 vCPUs (Intel Xeon).", "r²SCAN+rVV10 relaxation in our DFT code, with the learned potential PET-MAD choosing the steps, 6 runs (268 to 273 atoms): 164 to 1,147 s each on 16 vCPUs (AMD EPYC, Intel Xeon).", "a run of our DFT code that needed more memory, 12 runs (268 to 273 atoms): 312 to 1,882 s each on 16 vCPUs (AMD EPYC, Intel Xeon, Intel Xeon 6975P-C).", "r²SCAN+rVV10 single point in our DFT code, with a search for lower electronic states, 10 runs (268 to 273 atoms): 992 to 4,250 s each on 32 vCPUs (AMD EPYC, AMD EPYC 9755, Intel Xeon).", "search for the step's paths with the learned potential PET-MAD and D3(BJ) (273 atoms): 7,273 s on 16 vCPUs (AMD EPYC).", "r²SCAN+rVV10 search for saddles and their ends in our DFT code, with the learned potential PET-MAD choosing the steps (273 atoms): 4,356 s on 16 vCPUs (Intel Xeon).", "r²SCAN+rVV10 relaxation of a molecule in our DFT code, with the learned potential PET-MAD choosing the steps (5 atoms): 20 s on 8 vCPUs (Intel Xeon).", "r²SCAN+rVV10 single point of a molecule in our DFT code, with a search for lower electronic states (5 atoms): 17 s on 8 vCPUs (Intel Xeon).", "rev-vdW-DF2 single point of a molecule in our DFT code, with a search for lower electronic states (5 atoms): 24 s on 8 vCPUs (Intel Xeon).", "RPBE single point of a molecule in our DFT code, with a search for lower electronic states (5 atoms): 14 s on 8 vCPUs (Intel Xeon).", "HSE06-D3(BJ) single point of a molecule in our DFT code, with a search for lower electronic states (5 atoms): 26 s on 8 vCPUs (Intel Xeon).", "rev-vdW-DF2 single point in our DFT code, with a search for lower electronic states (273 atoms): 589 s on 32 vCPUs (Intel Xeon).", "RPBE single point in our DFT code, with a search for lower electronic states (273 atoms): 423 s on 16 vCPUs (AMD EPYC).", "HSE06-D3(BJ) single point in our DFT code, with a search for lower electronic states (273 atoms): 76 s on one H100.", "rev-vdW-DF2 single points on 3 structures in our DFT code, with a search for lower electronic states (273 atoms): 876 s on 32 vCPUs (AMD EPYC).", "RPBE single points on 3 structures in our DFT code, with a search for lower electronic states (273 atoms): 2,053 s on 16 vCPUs (AMD EPYC).", "HSE06-D3(BJ) single points on 3 structures in our DFT code, with a search for lower electronic states (273 atoms): 265 s on one H100.", "r²SCAN+rVV10 force constants by finite differences in our DFT code, 4 runs (268 to 273 atoms): 1,523 to 3,840 s each on 16 vCPUs (AMD EPYC, Intel Xeon 6975P-C).", "r²SCAN+rVV10 force constants by finite differences in our DFT code (5 atoms): 130 s on 8 vCPUs (Intel Xeon)."]}